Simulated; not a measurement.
{"formula": "Ti", "space_group": "P6_3/mmc", "property": "relaxed structure and ground state", "method": {"name": "r²SCAN", "program": "dft", "in_general": "The crystal is relaxed with density functional theory in a plane-wave PAW code, using r²SCAN, a meta-GGA functional, with spin. DFT starts from a learned potential's guess (PET-MAD or PET-OMat) where that lies near the starting structure, and from the starting structure too where the guess goes far. A few collinear magnetic orders are tried wherever a moment survives, and the relaxation keeps the starting symmetry unless such an order lowers it. All this is at 0 K, for perfectly ordered crystals, without zero-point energy, spin–orbit coupling, a Hubbard U or long-range dispersion forces."}, "structure": {"cell": {"a": 2.936, "c": 4.638}, "sites": [["Ti", "2c", "1/3", "2/3", 0.25]], "relaxed_in": "r²SCAN", "starting_structure": "a measured one from the Crystallography Open Database", "before_relaxation": {"space_group": "P6_3/mmc", "cell": {"a": 2.95, "c": 4.686}, "sites": [["Ti", "2c", "1/3", "2/3", 0.25]]}}, "values": {"volume_Å3_per_atom": 17.3, "density_g_per_cm3": 4.59, "formation_energy_eV_per_atom": 0.017, "cohesive_energy_eV_per_atom": 4.67, "band_gap_eV": 0.0, "magnetic_order": "none"}, "measured": ["Measured at an unlisted temperature: a = 2.950 Å and c = 4.686 Å (Acta Geologica Sinica 87, 1275, 2013; COD 9017383). The relaxed volume is 2.0% smaller."], "notes_on_the_results": {"notes": ["Relaxed Ti: space group P6_3/mmc, 2 atoms in the primitive cell, 17.30 Å³ per atom, 4.59 g/cm³", "Neighbours: Ti has 12 Ti (6 at 2.87 and 6 at 2.94 Å) [anticuboctahedron].", "Formation energy: 0.017 eV per atom, from ω-Ti (space group P6/mmm, lower in r²SCAN than its usual form).", "Magnetism: no moments. No lower state came from starting with parallel spins.", "Band gap (r²SCAN): none, so it is a metal. The density of states at the Fermi level, averaged over about 0.1 eV, is 0.81 per eV per atom."]}, "run_times": {"this_calculation": ["r²SCAN single point, 3 runs (2 atoms): from 1 s (1,764 k-points, light settings) to 5 s (1,764 k-points, spin-polarised, light settings) on 4 vCPUs (AMD EPYC), summing to 8 s.", "r²SCAN relaxation, 2 runs (2 atoms): 9 s (3,179 k-points, 5 steps) and 38 s (7,406 k-points, 4 steps) on 4 vCPUs.", "r²SCAN single point with band energies (2 atoms, 1,521 k-points, bands at 424 k-points): 3 s on 4 vCPUs (AMD EPYC).", "Together these used 3.9 vCPU-minutes."]}}